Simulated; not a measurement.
{"formula": "Bi2SbTe", "space_group": "R-3m", "property": "orbital make-up of the electronic states", "method": {"name": "r²SCAN+rVV10, with Löwdin's projections of the states", "program": "our DFT code", "known_error": "In our tests on 61 crystals, our DFT code and VASP agreed within 0.05 eV on a centre and 1 point on a share nine times in ten, but another choice of orbitals often changes a share by 10 to 60% of itself, and typically moves a centre by 0.1 eV, or by 0.3 for an early metal's d and 0.7 for a metal's p."}, "notes": ["Our DFT code projects the states on free atoms' orbitals, made orthogonal by Löwdin's method, and our own script averages over energy, so counts and shares are approximate.", "A shell's centre is the mean energy of the middle 80% of its filled states, over all its element's atoms, and its marks are the means around their 10% and 90% points. Its count includes its share of the bonds, so a formally empty shell has one too.", "Energies are from the Fermi level, and states are counted down to −17 eV. A shell may have gaps between its marks, so its centre is a mean and needn't be a level. Weight in a distant band can pull a mark far out, and the centre too.", "Densities of states are of both spins, and are converged to about 5%, except beside narrow peaks and in dips. Those at the Fermi level are averaged over about 0.1 eV, so beside a steep edge they take in its tail.", "The rest of the states lies in shells that aren't named, such as most elements' outer s, or in no orbital, as between the atoms.", "These states are calculated without spin–orbit coupling, which would split Bi 6p, Sb 5p and Te 5p."], "structure": {"cell": {"a": 4.467, "c": 22.453}, "sites": [["Bi", "6c", 0, 0, 0.2535], ["Sb", "3a", 0, 0, 0], ["Te", "3b", 0, 0, 0.5]], "relaxed_in": "r²SCAN+rVV10", "starting_structure": "a calculated one from the Alexandria database"}, "values": {"filled_shells": {"Bi 6s": {"electrons_per_atom": 1.9, "centre_eV": -11.2, "lower_mark_eV": -13.0, "upper_mark_eV": -5.6}, "Bi 6p": {"electrons_per_atom": 2.9, "centre_eV": -3.37, "lower_mark_eV": null, "upper_mark_eV": -0.5}, "Sb 5s": {"electrons_per_atom": 1.7, "centre_eV": -9.38, "lower_mark_eV": -12.2, "upper_mark_eV": -5.6}, "Sb 5p": {"electrons_per_atom": 3.4, "centre_eV": -2.92, "lower_mark_eV": null, "upper_mark_eV": -1.3}, "Te 5s": {"electrons_per_atom": 1.9, "centre_eV": -11.62, "lower_mark_eV": -13.2, "upper_mark_eV": -7.7}, "Te 5p": {"electrons_per_atom": 4.2, "centre_eV": -3.24, "lower_mark_eV": -6.1, "upper_mark_eV": -1.4}}, "states_at_the_fermi_level_per_eV_per_atom": 0.73, "mean_states_per_eV_per_atom_in_ranges_from_the_fermi_level": {"−1.5 to 0 eV": 0.41, "−0.3 to 0 eV": 0.67, "0 to 0.3 eV": 0.67, "0 to 1.5 eV": 0.57}, "shares_at_the_fermi_level_percent": {"Bi 6p": 74, "Te 5p": 9, "Sb 5p": 7, "Sb 5s": 4, "Te 5s": 3, "Bi 6s": 1, "the rest": 3}, "states_at_the_fermi_level_per_eV_per_atom_of_its_element": {"Bi 6s": 0.016, "Bi 6p": 1.08, "Sb 5s": 0.1, "Sb 5p": 0.2, "Te 5s": 0.096, "Te 5p": 0.25}}, "ground_state": {"method": "r²SCAN+rVV10", "program": "our DFT code", "energy_above_hull_meV_per_atom": 84, "magnetic_order": "none"}, "notes_on_the_results": {"notes": ["Part of Bi 6p lies far down, among the s bands, which pull its lower mark down to −8.3 eV, so that isn't given as a value.", "Part of Sb 5p lies far down, among the s bands, which pull its lower mark down to −7.7 eV, so that isn't given as a value.", "Within 1.5 eV of the Fermi level the density of states, per eV and atom and averaged over about 0.1 eV, is highest (0.84) at −1.35 eV. Within 1.5 eV of the Fermi level it is lowest (0.007) at −0.75 eV."]}, "run_times": {"this_property": ["Our DFT code, r²SCAN+rVV10 single point with density of states (4 atoms, 9×9×9 k-mesh, 17×17×17 k-mesh for the density of states): 18 s on 16 vCPUs (AMD EPYC)."]}}